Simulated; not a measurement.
{"formula": "Sn2SeS3", "space_group": "P-1", "property": "electronic permittivity and Born charges", "method": {"name": "HSE06 perturbation theory, with the ions held, on the structure from r²SCAN+rVV10", "program": "dft", "known_error": "In our tests of HSE06 on 19 crystals without moments, the electronic permittivity was typically 2% from the measured one, and at worst 35% too low."}, "notes": ["The indices and the reflectance, at normal incidence, hold well below the gap and above the vibrations, and the polarisability is by Clausius and Mossotti's relation. A single permittivity is a mean over directions, and the single index and the reflectance follow from the mean electronic permittivity. The principal indices are listed lowest first, and the birefringence is their spread.", "Tensors have x along a and y in the plane of a and b, and a Born tensor is that of the atom at its site's listed position, with a row for each direction of the field. An element's sites are numbered in the structure's order.", "The structure's stability wasn't tested in HSE06.", "The values leave out spin–orbit coupling."], "caution": "Some of these results are doubtful; see the notes after them.", "values": {"electronic_permittivity": 6.61, "refractive_index": 2.57, "principal_refractive_indices": [2.191, 2.739, 2.742], "birefringence": 0.551, "reflectance_below_the_gap": 0.193, "electronic_polarisability_Å3_per_formula_unit": 22.6, "electronic_permittivity_tensor": [[5.11, 0.75, -0.42], [0.75, 7.27, 0.13], [-0.42, 0.13, 7.45]], "born_charges_e": [{"site": "Sn1", "mean": 3.93, "tensor": [[2.0, 0.92, -0.39], [0.92, 4.74, 0.13], [-0.5, 0.15, 5.04]]}, {"site": "Sn2", "mean": 3.91, "tensor": [[2.15, 0.88, -0.65], [0.88, 4.76, 0.19], [-0.54, 0.17, 4.83]]}, {"site": "Se", "mean": -1.74, "tensor": [[-0.89, -0.42, 0.29], [-0.43, -2.1, -0.1], [0.27, -0.1, -2.24]]}, {"site": "S1", "mean": -2.03, "tensor": [[-1.06, -0.42, 0.29], [-0.46, -2.43, 0.04], [0.28, 0.06, -2.59]]}, {"site": "S2", "mean": -2.09, "tensor": [[-1.18, -0.48, 0.23], [-0.45, -2.45, -0.2], [0.22, -0.21, -2.64]]}, {"site": "S3", "mean": -1.98, "tensor": [[-1.03, -0.48, 0.24], [-0.47, -2.52, -0.06], [0.26, -0.07, -2.4]]}]}, "structure": {"cell": {"a": 6.5, "b": 7.401, "c": 7.402, "alpha": 60.02, "beta": 89.59, "gamma": 73.06}, "sites": [["Sn", "2i", 0.0007, 0.2488, 0.0018], ["Sn", "2i", -0.001, 0.2479, 0.5], ["Se", "2i", 0.2623, 0.4941, 0.3756], ["S", "2i", 0.2363, 0.0038, 0.8712], ["S", "2i", 0.2366, 0.5037, 0.872], ["S", "2i", 0.2374, 0.0038, 0.3722]], "relaxed_in": "r²SCAN+rVV10", "starting_structure": "a calculated one from the Open Quantum Materials Database"}, "ground_state": {"method": "r²SCAN+rVV10", "program": "dft", "energy_above_hull_meV_per_atom": 8, "magnetic_order": "none"}, "notes_on_the_results": {"notes": ["The DFT code puts the error of ε∞ from its k-points at 0.11, or 1.7% of its mean, which is within the 5% that we allow.", "Light that passes straight through the layers has indices of 2.739 and 2.742, which differ by 0.003.", "Where the gap without exact exchange is narrow or closed, as it is here, HSE06's electronic permittivity can be far off.", "The remaining notes are on the crystal's structure and ground state.", "At its size, the gap in r²SCAN+rVV10 is typically 20 to 40% too narrow, by our tests, and can be under half the real one."]}, "run_times": {"this_property": ["HSE06 single point (12 atoms, 36 k-points): 22 s on 16 vCPUs (Intel Xeon).", "HSE06 DFPT permittivity and Born charges with their ground state (12 atoms, 36 k-points, 6×6×6 k-mesh for the field's response in a reduced basis, 2×2×2 k-mesh for the exact exchange in that response): 30 min on 32 vCPUs (Intel Xeon).", "Together these used 16 vCPU-hours."]}}